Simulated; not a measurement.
{"formula": "Ti4C3O", "space_group": "Cmmm", "property": "surface energy and work function", "of": {"face": "(0 1 0)", "terminations": ["Ti2C2, with Ti2CO at 2.15 Å beneath it as cut", "Ti2CO, with Ti2C2 at 2.15 Å beneath it as cut"]}, "method": {"name": "r²SCAN on a slab", "program": "dft", "known_error": "In our r²SCAN tests, work functions were 0.2 eV too low on average and up to 0.7 (37 faces of 16 crystals), and five elements' mean surface energies within 21% of measurement; compounds' are untested."}, "notes": ["The surface stress is rough: in our test on one face of a metal, it went from 0.8 to 1.9 N/m with the mesh and the thickness.", "The cut breaks 16.1 Ti–C (2.13 to 2.16 Å) and 5.4 Ti–O (2.18 Å) bonds per nm², for the two new faces together.", "The slab's two sides differ, so its energy and stress are their means, and any pair of numbers is in the order of the terminations.", "The slab is bare and stoichiometric. A learned potential (PET-OMat) chose its cut and starting positions, from which r²SCAN relaxed it, with its middle held. A reconstruction may have been missed, and no other thickness was tried."], "values": {"mean_surface_energy_J_per_m2": 1.64, "work_function_eV": [3.88, 2.95], "mean_tensile_surface_stress_averaged_over_directions_N_per_m": 3.5, "outer_atoms_move_out_from_slab_middle_A": [{"Ti": -0.08, "C": 0.01}, {"Ti": -0.13, "C": 0.04, "O": 0.03}]}, "structure": {"cell": {"a": 6.119, "b": 8.616, "c": 3.04}, "sites": [["Ti", "4g", 0.2623, 0, 0], ["Ti", "4j", 0, 0.2527, 0.5], ["C", "2c", 0.5, 0, 0.5], ["C", "4e", 0.25, 0.25, 0], ["O", "2d", 0, 0, 0.5]], "relaxed_in": "r²SCAN", "starting_structure": "a calculated one from the Alexandria database", "slab": {"atoms": 24, "thickness_A": 12.9, "surface_cell": {"a": 3.04, "b": 6.12, "gamma": 90.0}}}, "ground_state": {"method": "r²SCAN", "program": "dft", "energy_above_hull_meV_per_atom": 6, "magnetic_order": "none"}, "run_times": {"this_property": ["The learned potential PET-OMat, first guess at the structure, which DFT may not use (8 atoms): 9 s on 4 vCPUs (Intel Xeon).", "The learned potential PET-OMat, screening and relaxations of candidate slabs, 3 runs (at most 112 atoms): from 30 s (1 face) to 2.1 min (13 faces) on 16 vCPUs, summing to 3.3 min.", "r²SCAN relaxation in a fixed cell, 3 runs (cell with vacuum, 5 steps): from 17 s (24 atoms, 72 k-points) to 38 s (48 atoms, 42 k-points) on 16 vCPUs (AMD EPYC), summing to 75 s.", "r²SCAN single point, 6 runs: from 10 s (8 atoms, 2,511 k-points) to 66 s (48 atoms, 99 k-points, cell with vacuum) on 16 vCPUs, summing to 3.5 min.", "Together these used 2.2 vCPU-hours.", "These runs were for 3 cuts of its faces together."]}}